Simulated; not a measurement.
{"formula": "Y2GeSi", "space_group": "Amm2", "property": "Bader charges", "method": {"name": "r²SCAN, with Bader's analysis of the density", "program": "our DFT code", "known_error": "In our tests on over 100 crystals, our DFT code's and VASP's mean charges of an element differed by 0.01 e in the median, and by about 0.3 e at most, in perchlorates, where our DFT code's match a calculation with all the electrons."}, "notes": ["A Bader charge is not an oxidation state: in a salt it's usually smaller, and in an alloy it also counts how the atoms share the space.", "Our own script averages the atoms' charges, and gives any maximum of the density on a bond between two like atoms of a non-metal or metalloid to those atoms.", "Electrons between the atoms, as in an electride, count as an atom's unless the density has a maximum there."], "structure": {"cell": {"a": 3.894, "b": 4.289, "c": 10.638}, "sites": [["Y", "2a", 0, 0, 0], ["Y", "2b", 0.5, 0, 0.2794], ["Ge", "2a", 0, 0, 0.7186], ["Si", "2b", 0.5, 0, 0.5584]], "relaxed_in": "r²SCAN", "starting_structure": "a calculated one from the Open Quantum Materials Database"}, "values": {"mean_charges_e": {"Y": 1.52, "Ge": -1.56, "Si": -1.49}, "mean_basin_volumes_Å3": {"Y": 16.9, "Ge": 27.8, "Si": 27.4}}, "ground_state": {"method": "r²SCAN", "program": "our DFT code", "energy_above_hull_meV_per_atom": 7, "magnetic_order": "none"}, "run_times": {"this_property": ["Our DFT code, r²SCAN single point with Bader charges (4 atoms, 2,304 k-points): 26 s on 4 vCPUs (AMD EPYC)."]}}